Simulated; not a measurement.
{"formula": "YbH2", "space_group": "Pnma", "property": "refractive index and optical absorption", "method": {"name": "r²SCAN by independent particles, moved to HSE06's gap, without excitons, local fields, phonons or spin–orbit coupling", "program": "dft", "known_error": "We have no test on compounds of ytterbium, and in our tests on 54 other crystals with direct gaps over 1.2 eV, it missed the refractive index measured below the gap by 3% on average."}, "notes": ["The onsets share the error of HSE06's gap. In our tests on two compounds of divalent ytterbium, HSE06's gap without spin–orbit coupling was 0.3 and 0.85 eV narrower than the measured one.", "HSE06 puts ytterbium's filled 4f levels too high, so a gap that starts from them is too narrow, and far too narrow with the coupling.", "Coordinates of k are in the reciprocal axes of the conventional cell.", "The remaining notes are on the crystal's structure and ground state.", "r²SCAN binds trivalent Yb too weakly, by about 0.6 eV for each Yb atom beyond its usual error, and divalent YbCl₂ by 0.4, in our tests against measurement.", "r²SCAN puts ytterbium's filled 4f states too high, so the real gap may be much wider than r²SCAN's.", "The ground state's two gaps alone don't show whether spin–orbit coupling has inverted the bands.", "With spin–orbit coupling a gap in r²SCAN is usually too narrow, unless the bands are inverted, so it needn't be nearer the real one than the gap without."], "caution": "Some of these results are doubtful; see the notes after them.", "structure": {"cell": {"a": 5.734, "b": 3.471, "c": 6.61}, "sites": [["Yb", "4c", 0.2421, 0.25, 0.1133], ["H", "4c", 0.3574, 0.25, 0.43], ["H", "4c", 0.4695, 0.25, 0.8214]], "relaxed_in": "r²SCAN", "starting_structure": "a calculated one from the Materials Project"}, "values": {"refractive_index_at_long_wavelengths": 2.83, "electronic_permittivity": 8.01, "refractive_index_at_589_nm": 3.97, "refractive_index_at_589_nm_by_polarisation": {"along a": 3.89, "along b": 3.88, "along c": 4.15}, "birefringence_at_long_wavelengths": 0.08, "birefringence_at_589_nm": 0.27, "abbe_number": null, "onset_of_direct_absorption_at_1_per_μm_eV": 1.93, "onset_above_band_gap_eV": 0.11, "onset_of_direct_absorption_at_10_per_μm_eV": 2.01, "direct_absorption_at_589_nm_per_μm": 17, "efficiency_of_an_ideal_solar_cell_0.5_μm_thick_by_direct_absorption_percent": 22.5}, "ground_state": {"method": "r²SCAN", "program": "dft", "energy_above_hull_meV_per_atom": 0, "magnetic_order": "none"}, "notes_on_the_results": {"notes": ["The shift to HSE06's gap, of 1.51 eV, is probably set by d or f levels. It would then be false for the other transitions, and this spectrum far from the real one.", "Every transition is moved up by 1.51 eV, which makes the least direct gap 1.93 eV, as in HSE06. The band gap in HSE06 is 1.82 eV, and without phonons nothing is absorbed between the two.", "The transition across r²SCAN's least direct gap, at a point near k = (0.43, 0.37, 0), is weak: its Kane energy 2|p|²/m is 0.03 eV, as a mean over polarisations (0.01 along a, 0.08 along b and 0.00 along c). That is summed over the 2 transitions within about 0.03 eV of the lowest. No transition at that point up to 3.0 eV higher has a mean Kane energy of 1 eV. But absorption is strong just above that gap, so the transition across the least direct gap doesn't describe the edge.", "The polarisations' onsets lie close together: their spread, from where one reaches 1 per μm to where all do, is 0.02 eV.", "Up to 9 eV, the mean ε₂, smoothed by 0.1 eV, has peaks of 16 at 2.7 eV and 7.0 at 7.5 eV.", "Light of 589 nm lies above the direct gap, so the index there is the real part of a complex one, which we haven't tested and which can change fast with the wavelength. The mean index rises by 0.3395 from 656 to 486 nm, for an Abbe number of 8.7, which doesn't count, since the crystal absorbs at or near those wavelengths.", "Sunlight (AM1.5G) offers 19.0 mA/cm² above the band gap of 1.82 eV, of which a film 500 nm thick on a mirror, with no reflection at its front, absorbs 16.1 by direct transitions. With only the radiative loss of a perfect absorber with that gap, a film's efficiency would be 22.5%. That is as uncertain as the absorption near the edge.", "The shift exceeds the gap that it corrects, so the strength of the absorption near the edge is uncertain. r²SCAN misplaces the f levels of Yb, so the transitions from or to them are unreliable.", "Spin–orbit coupling, which is left out, narrows the least direct gap by 0.52 eV, and may move the onsets by as much. A solar cell's efficiency could be far from this one."]}, "run_times": {"this_property": ["HSE06 single point with band energies (12 atoms, 108 k-points, bands at 9 k-points): 1.9 min on 16 vCPUs (AMD EPYC).", "r²SCAN single point with independent-particle optics (12 atoms, 240 k-points, 120-point k-mesh for the optics, 104 bands, k·p interpolation between the k-points): 81 s on 4 vCPUs (AMD EPYC).", "r²SCAN single point with independent-particle optics (12 atoms, 240 k-points, 1 k-point for the optics, 35 empty bands): 28 s on 4 vCPUs (AMD EPYC).", "Together these used 37 vCPU-minutes."]}}